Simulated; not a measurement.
{"formula": "KNa4Cl5", "space_group": "R-3m", "property": "band gap", "method": {"name": "HSE06, without phonons or spin–orbit coupling, but for the values that name the coupling", "program": "dft"}, "values": {"band_gap_eV": 6.45, "gap_type": "direct", "valence_top_at": "Γ", "conduction_bottom_at": "Γ", "least_direct_gap_eV": 6.45, "band_gap_with_spin_orbit_eV": 6.42}, "structure": {"cell": {"a": 4.048, "c": 50.071}, "sites": [["K", "3a", 0, 0, 0], ["Na", "6c", 0, 0, 0.1984], ["Na", "6c", 0, 0, 0.4046], ["Cl", "3b", 0, 0, 0.5], ["Cl", "6c", 0, 0, 0.1031], ["Cl", "6c", 0, 0, 0.2937]], "relaxed_in": "r²SCAN", "starting_structure": "a calculated one from the Materials Project"}, "ground_state": {"method": "r²SCAN", "program": "dft", "energy_above_hull_meV_per_atom": 12, "band_gap_eV": 5.83, "magnetic_order": "none"}, "notes_on_the_results": {"notes": ["The gap with spin–orbit coupling is HSE06's, less the 0.03 eV that the coupling takes from the gap in r²SCAN on this structure."], "on_the_method": {"known_error": "In our tests on 19 halides to which it gave over 6 eV, HSE06 was 2 eV narrower than the measured gap on average."}}, "run_times": {"this_property": ["HSE06 single point with band energies (10 atoms, 25 k-points, bands at 3 k-points): 12 s on 16 vCPUs (Intel Xeon).", "r²SCAN+SOC single point with band energies (10 atoms, 49 k-points, with a search for the band edges over many further k-points): 8 s on 16 vCPUs (Intel Xeon).", "Together these used 5.3 vCPU-minutes.", "Of these, the runs added for a study of the band edges with spin–orbit coupling (methods run: r²SCAN+SOC) used 2.1 vCPU-minutes.", "A calculation may also rest on runs that weren't added for it."]}}